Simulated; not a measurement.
{"formula": "FePO4", "space_group": "Pbca", "property": "relaxed structure and formation energy", "method": {"name": "r²SCAN+U (U = 2.5 eV on Fe)", "program": "dft", "known_error": "On oxides and halides with a U in our tests, it missed measured formation enthalpies by 0.03 eV per atom and volumes by 1% on average. Its competing phases and elements may have used any of our builds. Put on one zero, their energies agreed within 0.13 meV per atom in nine of ten, but about one magnetic run in fifty ended in another state."}, "notes": ["The hull is built from a list of measured and predicted phases of these elements, in the same method. Most of those were relaxed by a learned potential and then loosely by DFT, which in a few left the potential's cell as it was.", "The energies of the metals with a U, and of O₂, F₂ and Cl₂, each have a shift that is fitted to measured formation enthalpies.", "A label such as O1 counts that element's sites, in the structure's order.", "The formation energy is relative to Fe's fitted energy, black P (measured enthalpies usually start from red P or else from white P, which lies higher) and O₂'s fitted energy.", "A real form can lie above another if it is made at high pressure or temperature. DFT can also misrank two forms, as r²SCAN puts rutile above anatase, and hcp Co above bcc.", "In our tests on oxides, the gap in r²SCAN with a U missed measured ones by 0.5 eV on average, and was about as often too wide as too narrow.", "r²SCAN+U can choose the wrong magnetic order, or give one to a crystal that really has none."], "caution": "Some of these results are doubtful; see the notes after them.", "structure": {"cell": {"a": 8.724, "b": 9.284, "c": 9.416}, "sites": [["Fe", "8c", 0.0688, 0.2126, 0.1015], ["P", "8c", 0.1179, 0.6166, 0.6774], ["O", "8c", 0.0202, 0.1578, 0.9161], ["O", "8c", 0.1029, 0.6954, 0.8199], ["O", "8c", 0.1178, 0.0463, 0.204], ["O", "8c", 0.2325, 0.1586, 0.6033]], "relaxed_in": "r²SCAN+U (U = 2.5 eV on Fe)", "before_relaxation": {"source": "a measured one from the Crystallography Open Database", "space_group": "Pbca", "cell": {"a": 8.675, "b": 9.171, "c": 9.456}, "sites": [["Fe", "8c", 0.0645, 0.2159, 0.1005], ["P", "8c", 0.1206, 0.6168, 0.6764], ["O", "8c", 0.0157, 0.1641, 0.918], ["O", "8c", 0.1071, 0.6914, 0.819], ["O", "8c", 0.1146, 0.0486, 0.1982], ["O", "8c", 0.227, 0.1558, 0.6065]]}}, "values": {"formation_energy_eV_per_atom": -2.167, "energy_above_hull_meV_per_atom": 30, "band_gap_eV": 3.1, "gap_is_direct": true, "least_direct_gap_eV": 3.1, "density_g_per_cm3": 2.63, "volume_Å3_per_atom": 15.89, "magnetic_order": "antiferromagnetic", "kind_of_order_is_decided_in_this_method": true, "net_moment_μB_per_formula_unit": 0.0, "dimensions_of_bonding": 3, "is_polar": false, "nearest_neighbours_Å": {"P–O": 1.53, "Fe–O": 1.86}, "neighbours": {"Fe": "4 O (1 at 1.86, 2 at 1.87 and 1 at 1.88 Å) [FeO₄ tetrahedron]", "P": "4 O (3 at 1.53 and 1 at 1.54 Å)", "O1": "1 P at 1.54 Å and 1 Fe at 1.87 Å (P–O–Fe 141°)", "O2": "1 P at 1.53 Å and 1 Fe at 1.88 Å (P–O–Fe 129°)", "O3": "1 P at 1.53 Å and 1 Fe at 1.87 Å (P–O–Fe 137°)", "O4": "1 P at 1.53 Å and 1 Fe at 1.86 Å (P–O–Fe 145°)"}, "lowest_mixture_of_other_formulas": [{"formula": "Fe4(P2O7)3", "space_group": "P2_1/c", "share_of_atoms": 0.646, "formation_energy_eV_per_atom": -2.243, "structure_is_from": "the Materials Project"}, {"formula": "Fe4O3(PO4)2", "space_group": "P-1", "share_of_atoms": 0.354, "formation_energy_eV_per_atom": -2.043, "structure_is_by_analogy": true}], "energy_above_that_mixture_meV_per_atom": 5}, "measured": ["Measured at 295 K: a = 8.675 Å, b = 9.171 Å and c = 9.456 Å (Song et al., Inorganic Chemistry, 2002; COD 4318790). The relaxed volume is 1.4% larger. In the measured cell, the relaxed fractional coordinates put every atom within 0.08 Å of its measured place.", "Measured: density 2.663 g/cm³ (ζ, crystal structure).", "Measured on FePO4 (phase not stated): formation enthalpy -1297 kJ/mol.", "Measured on FePO4 (phase not stated): formation enthalpy -299.6 kcal/mol (298 K).", "Measured on FePO4 (heterosite, Pnma): formation enthalpy -299.6 kcal/mol.", "Measured: volume 15.67 Å³/atom (295 K, diffraction)."], "notes_on_the_results": {"notes": ["DFT reaches this structure both by itself and after a learned potential has taken the relaxation's first steps. No distortion of lower symmetry was looked for, except any that an order of spins or orbitals brings, so the crystal may be unstable against one.", "Through its 4 O, Fe shares corners with 4 P. Through its 4 O, P shares corners with 4 Fe.", "The crystal lies 30 meV per atom above another structure of this formula, one from the Materials Project in space group P-1. That structure has a formation energy of −2.197 eV per atom and 13.0 Å³ per atom, and is listed with 12 atoms in its primitive cell. On its own mesh of k-points, that structure's gap is 2.9 eV in r²SCAN+U (a full calculation may find another magnetic order, and a gap that differs by about 1 eV).", "Another structure of this formula, a measured one (COD 1518115) in space group P3_121, lies 13 meV per atom below the crystal.", "Occupations of the d shells' natural orbitals, out of 1 for each spin, with U = 2.5 eV on Fe: Fe, majority 0.99 × 5 and minority 0.21, 0.19, 0.15, 0.13, 0.10.", "The band gap is direct, at Γ. The conduction bands are as low at the zone-boundary point k = (0.5, 0.5, 0), to within 0.01 eV. Here k is in the reciprocal axes of the conventional cell."]}, "run_times": {"relaxation_and_ground_state": ["The learned potential PET-OMat, first guess at the structure, which DFT may not use (48 atoms): 14 s on 4 vCPUs (AMD EPYC).", "r²SCAN+U single point, 16 runs: from 15 s (48 atoms, 3×3×3 k-mesh, light settings) to 2.7 min (48 atoms, 3×3×3 k-mesh, spin-polarised, light settings) on 4 vCPUs, summing to 22 min.", "r²SCAN+U single point, 9 runs (spin-polarised): from 17 s (48 atoms, 3×3×3 k-mesh, light settings) to 2.5 min (96 atoms, 2×2×2 k-mesh, light settings) on 16 vCPUs, summing to 8.0 min.", "r²SCAN+U single point, 15 runs (48 atoms, spin-polarised): from 3 s (3×3×3 k-mesh, light settings) to 6 s (54 k-points) on one H100 GPU, summing to 59 s.", "r²SCAN+U relaxation, 2 runs (48 atoms, 3×3×3 k-mesh, spin-polarised): 4 s (4 steps) and 7 s (11 steps) on one H100 GPU.", "r²SCAN+U relaxation (48 atoms, 3×3×3 k-mesh, spin-polarised, 2 steps): 24 s on 16 vCPUs (Intel Xeon).", "r²SCAN+U single point with band energies, 2 runs (48 atoms, 54 k-points, spin-polarised): 5 s (bands at 8 k-points) and 7 s (bands at 43 k-points) on one H100 GPU.", "Together these used 3.7 vCPU-hours and 81 s of an H100."]}}